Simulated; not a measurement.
{"formula": "ScNiSi", "space_group": "Pnma", "property": "phonon-limited electrical resistivity", "method": {"name": "Harmonic phonons and their coupling to the electrons by linear response in r²SCAN, without spin–orbit coupling, and then the Boltzmann equation, whose result our own script scales to the converged plasma energy", "program": "dft", "known_error": "In our tests it gave 0.35 to 1.6 times the measured resistivities of 37 compounds, and typically 0.85 times."}, "notes": ["The mesh of phonons stands for a supercell 12 Å wide. The electrons' smearing of 0.4 eV, with which the phonons were calculated, can hide a weak charge-density wave. For the sums over the Fermi surface, the phonons and their coupling were interpolated onto a much denser mesh.", "The resistivity that is given without an axis is the inverse of the conductivity's mean over directions, the mean free path is a mean too, and the plasma energy a root mean square.", "In our tests on 20 superconductors, λ in r²SCAN was typically 1.5 times the value inferred from experiment."], "caution": "Some of these results are doubtful; see the notes after them.", "structure": {"cell": {"a": 6.413, "b": 3.987, "c": 6.909}, "sites": [["Sc", "4c", 0.0075, 0.25, 0.203], ["Ni", "4c", 0.3172, 0.25, 0.9211], ["Si", "4c", 0.1989, 0.25, 0.5936]], "relaxed_in": "r²SCAN", "starting_structure": "a calculated one from the Materials Project"}, "values": {"resistivity_300K_microohm_cm": 37, "resistivity_by_axis_300K_microohm_cm": {"a": 54, "b": 20, "c": 70}, "resistivity_rise_300K_percent_per_K": 0.38, "resistivity_77K_microohm_cm": 4.7, "resistivity_of_8nm_wire_along_best_of_three_axes_300K_microohm_cm": 29, "current_weighted_mean_free_path_300K_nm": 5.3, "drude_lifetime_300K_fs": 12, "electronic_thermal_conductivity_by_wiedemann_franz_300K_W_per_m_K": 20, "plasma_energy_eV": 3.4, "plasma_energy_by_axis_eV": {"a": 2.7, "b": 4.6, "c": 2.4}, "root_mean_square_fermi_speed_1e6_m_per_s": 0.39, "states_of_both_spins_at_fermi_level_per_eV_per_atom": 0.43, "electron_phonon_coupling_lambda": 0.36, "transport_electron_phonon_coupling": 0.38, "phonon_energy_below_which_half_of_the_transport_coupling_lies_meV": 20, "phonon_energy_below_which_half_of_the_resistivity_at_77K_lies_meV": 17}, "ground_state": {"method": "r²SCAN", "program": "dft", "energy_above_hull_meV_per_atom": 0, "magnetic_order": "none"}, "notes_on_the_results": {"notes": ["In μΩ cm, the resistivity is 1207 times the transport coupling, λ_tr, over the square of the plasma energy in eV, times 0.93 for how fully 300 K excites the phonons, and times 0.99 for the rest: the current favours the states that scatter least, and the bands change within kT of the Fermi level. The rise with temperature and the value at 77 K are by Ziman's formula, which at 77 K lay 10 to 80% above the full Boltzmann equation in our tests.", "The wire is a square one along b, the best of three directions at right angles, whose walls scatter every electron diffusely. Wires in other directions may differ: in our two tests on cubic metals, they gave up to 7% more in NiAl, and about twice as much in ReO₃.", "The mean free path isn't scaled to the converged plasma energy, and its convergence with the mesh for the Fermi surface wasn't checked. With an eighth of the points on the mesh for the Fermi surface, the resistivity comes out within 1%, and the wire's differs by under 1%. The full mesh's density of states is within 3% of the converged one. The phonons' own mesh wasn't refined. At q = (0, 0, 0.5), q = (0, 0.5, 0), q = (0, 0.5, 0.5), q = (0.5, 0, 0.5), q = (0.5, 0.5, 0) and q = (0.5, 0.5, 0.5) in the reciprocal axes of the cell that is given, where a distortion would double the primitive cell, the phonons are merely interpolated, so an instability there could be missed."]}, "run_times": {"this_property": ["r²SCAN single point (12 atoms, 54 k-points): 8 s on 4 vCPUs (AMD EPYC).", "r²SCAN single point (12 atoms, 540 k-points): 10 s on 16 vCPUs (AMD EPYC).", "r²SCAN relaxation (12 atoms, 224 k-points, 2 steps): 9 s on 16 vCPUs (AMD EPYC).", "r²SCAN DFPT electron–phonon coupling with its ground state, Boltzmann resistivity and Eliashberg equations (12 atoms, 324 k-points, 12-point q-mesh, 6,144-point fine k- and q-mesh): 26 min on 60 vCPUs (Intel Xeon).", "Together these used 26 vCPU-hours."]}}